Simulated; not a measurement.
{"formula": "Nb4P2S21", "space_group": "C2", "property": "spin–orbit splittings at the band edges", "method": {"name": "r²SCAN with spin–orbit coupling", "program": "dft", "known_error": "In our tests on 11 semiconductors with no atom heavier than tellurium, r²SCAN's split-off energies were typically 5% under the measured ones (in Carrier and Wei, arXiv:cond-mat/0403409), while its gaps are usually too narrow, and its spin splittings have had only one test against measurement (Sakano et al., arXiv:1205.3005)."}, "notes": ["The bands, and so the gap, were made self-consistent with spin–orbit coupling, with no atom moved.", "Coordinates of k are in the reciprocal axes of the conventional cell.", "The remaining notes are on the crystal's structure and ground state.", "The gap in r²SCAN+rVV10 is typically 20 to 30% too narrow, by our tests."], "values": {"r²SCAN_gap_without_the_coupling_eV": 1.45, "r²SCAN_gap_with_the_coupling_eV": 1.45, "valence_top_at": "zone-boundary point k = (0.5, 0.5, 0)", "conduction_bottom_at": "zone-boundary point k = (0.5, 0.5, 0)", "valence_spin_splitting_meV": 0, "valence_spin_splitting_coefficient_α_eV_Å": "under 0.05", "conduction_spin_splitting_meV": 0, "conduction_spin_splitting_coefficient_α_eV_Å": "under 0.05"}, "structure": {"cell": {"a": 26.099, "b": 7.507, "c": 13.047, "beta": 103.06}, "sites": [["Nb", "4c", 0.1427, 0, 0.1776], ["Nb", "4c", 0.1427, 0.878, 0.97], ["Nb", "4c", 0.1427, 0.0035, 0.4702], ["Nb", "4c", 0.1435, 0.88, 0.678], ["P", "4c", 0.1087, 0.3307, 0.3083], ["P", "4c", 0.1103, 0.549, 0.8081], ["S", "4c", 0.0015, 0.4396, 0.1541], ["S", "4c", 0.0547, 0.3355, 0.7755], ["S", "4c", 0.0528, 0.5428, 0.2837], ["S", "4c", 0.0719, 0.8138, 0.0689], ["S", "4c", 0.0719, 0.064, 0.5689], ["S", "4c", 0.0727, 0.0685, 0.014], ["S", "4c", 0.0721, 0.087, 0.2919], ["S", "4c", 0.0729, 0.7913, 0.7904], ["S", "4c", 0.0736, 0.8088, 0.5154], ["S", "4c", 0.1482, 0.5342, 0.96], ["S", "4c", 0.1499, 0.343, 0.1955], ["S", "4c", 0.1486, 0.3506, 0.4586], ["S", "4c", 0.1536, 0.5346, 0.6992], ["S", "4c", 0.1593, 0.1005, 0.8326], ["S", "4c", 0.1595, 0.7807, 0.3319], ["S", "4c", 0.2113, 0.8928, 0.8548], ["S", "4c", 0.2108, 0.9905, 0.3546], ["S", "4c", 0.2126, 0.0658, 0.083], ["S", "4c", 0.2123, 0.0757, 0.6281], ["S", "4c", 0.2125, 0.808, 0.1281], ["S", "4c", 0.2134, 0.818, 0.5829]], "relaxed_in": "r²SCAN+rVV10", "starting_structure": "a calculated one from the Materials Project"}, "ground_state": {"method": "r²SCAN+rVV10", "program": "dft", "energy_above_hull_meV_per_atom": 0, "magnetic_order": "none"}, "notes_on_the_results": {"notes": ["Without the coupling, neither edge is a threefold level that lies clear of the other bands, so no split-off energy is given.", "Spins at the valence edge: the band's two branches lie within 1 meV of each other. Near the zone-boundary point k = (0.5, 0.5, 0) they have no splitting that is linear in k, or one with a coefficient under 0.05 eV Å.", "Spins at the conduction edge: the band's two branches lie within 1 meV of each other. Near the zone-boundary point k = (0.5, 0.5, 0) they have no splitting that is linear in k, or one with a coefficient under 0.05 eV Å. The fit gives about 0.014, which is too small to be resolved here."]}, "run_times": {"this_property": ["r²SCAN single point, 2 runs (54 atoms): 8 s (9 k-points) and 25 s (36 k-points) on 16 vCPUs (AMD EPYC).", "r²SCAN single point with band energies, 3 runs (54 atoms, 9 k-points): from 24 s (bands at 17 k-points) to 66 s (bands at 37 k-points) on 16 vCPUs, summing to 2.6 min.", "r²SCAN+SOC single point with band energies (54 atoms, 9 k-points, with a search for the band edges over many further k-points): 17 min on 16 vCPUs (Intel Xeon).", "Together these used 5.2 vCPU-hours."]}}